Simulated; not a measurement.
{"formula": "W5Al", "space_group": "Cmmm", "property": "orbital make-up of the electronic states", "method": {"name": "r²SCAN, with Löwdin's projections of the states", "program": "our DFT code", "known_error": "In our tests on 61 crystals, our DFT code and VASP agreed within 0.05 eV on a centre and 1 point on a share nine times in ten, but another choice of orbitals often changes a share by 10 to 60% of itself, and typically moves a centre by 0.1 eV, or by 0.3 for an early metal's d and 0.7 for a metal's p."}, "notes": ["Our DFT code projects the states on free atoms' orbitals, made orthogonal by Löwdin's method, and our own script averages over energy, so counts and shares are approximate.", "A shell's centre is the mean energy of the middle 80% of its filled states, over all its element's atoms, and its marks are the means around their 10% and 90% points. Its count includes its share of the bonds, so a formally empty shell has one too.", "Energies are from the Fermi level, and states are counted down to −17 eV. A shell may have gaps between its marks, so its centre is a mean and needn't be a level. Weight in a distant band can pull a mark far out, and the centre too.", "Densities of states are of both spins, and are converged to about 5%, except beside narrow peaks and in dips. Those at the Fermi level are averaged over about 0.1 eV, so beside a steep edge they take in its tail.", "The rest of the states lies in shells that aren't named, such as most elements' outer s, or in no orbital, as between the atoms. Most metals' empty p shells aren't projected on, so their neighbours' counts and shares take in part of that weight.", "These states are calculated without spin–orbit coupling, which would split W 5d."], "structure": {"cell": {"a": 3.176, "b": 13.302, "c": 4.459}, "sites": [["W", "2a", 0, 0, 0], ["W", "4i", 0, 0.3382, 0], ["W", "4j", 0, 0.171, 0.5], ["Al", "2c", 0.5, 0, 0.5]], "relaxed_in": "r²SCAN", "starting_structure": "a calculated one from the Alexandria database"}, "values": {"filled_shells": {"W 5d": {"electrons_per_atom": 5.0, "centre_eV": -2.8, "lower_mark_eV": -5.2, "upper_mark_eV": -0.7}, "Al 3p": {"electrons_per_atom": 2.4, "centre_eV": -3.61, "lower_mark_eV": -6.9, "upper_mark_eV": -1.1}}, "states_at_the_fermi_level_per_eV_per_atom": 0.42, "mean_states_per_eV_per_atom_in_ranges_from_the_fermi_level": {"−1.5 to 0 eV": 0.72, "−0.3 to 0 eV": 0.57, "0 to 0.3 eV": 0.34, "0 to 1.5 eV": 0.44}, "shares_at_the_fermi_level_percent": {"W 5d": 84, "Al 3p": 2, "the rest": 14}, "states_at_the_fermi_level_per_eV_per_atom_of_its_element": {"W 5d": 0.42, "Al 3p": 0.061}}, "ground_state": {"method": "r²SCAN", "program": "our DFT code", "energy_above_hull_meV_per_atom": 96, "magnetic_order": "none"}, "notes_on_the_results": {"notes": ["Within 1.5 eV of the Fermi level the density of states, per eV and atom and averaged over about 0.1 eV, is highest (0.99) at the lower end of that range. Within 1.5 eV of the Fermi level it is lowest (0.34) at +0.15 eV."]}, "run_times": {"this_property": ["Our DFT code, r²SCAN single point with density of states (6 atoms, 1,152 k-points, 6,615-point k-mesh for the density of states): 26 s on 16 vCPUs (AMD EPYC)."]}}